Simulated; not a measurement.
{"formula": "K2SiO2(NH2)2", "space_group": "P2_1/c", "property": "electronic permittivity and Born charges", "method": {"name": "HSE06 perturbation theory, with the ions held, on the structure from r²SCAN", "program": "dft", "known_error": "In our tests of HSE06 on 19 crystals without moments, the electronic permittivity was typically 2% from the measured one, and at worst 35% too low, but no tested crystal was molecular or hydrogen-bonded."}, "notes": ["The indices and the reflectance, at normal incidence, hold well below the gap and above the vibrations, and the polarisability is by Clausius and Mossotti's relation. A single permittivity is a mean over directions, and the single index and the reflectance follow from the mean electronic permittivity. The principal indices are listed lowest first, and the birefringence is their spread.", "Tensors have x along a and y in the plane of a and b, and a Born tensor is that of the atom at its site's listed position, with a row for each direction of the field. An element's sites are numbered in the structure's order.", "The structure's stability wasn't tested in HSE06.", "The remaining notes are on the crystal's structure and ground state.", "The gap in r²SCAN is typically 20 to 30% too narrow, by our tests."], "structure": {"cell": {"a": 6.621, "b": 9.942, "c": 7.582, "beta": 90.99}, "sites": [["K", "4e", 0.1523, 0.0647, 0.3403], ["K", "4e", 0.163, 0.6941, 0.5241], ["Si", "4e", 0.2885, 0.0768, 0.7543], ["O", "4e", 0.1016, 0.1661, 0.6816], ["O", "4e", 0.2803, 0.5792, 0.2001], ["N", "4e", 0.2857, 0.0951, 0.9863], ["N", "4e", 0.4734, 0.6384, 0.813], ["H", "4e", 0.246, 0.1878, 0.0327], ["H", "4e", 0.4124, 0.0687, 0.0552], ["H", "4e", 0.4449, 0.6219, 0.9432], ["H", "4e", 0.4483, 0.7378, 0.7872]], "relaxed_in": "r²SCAN", "starting_structure": "a calculated one from the Materials Project"}, "values": {"electronic_permittivity": 2.52, "refractive_index": 1.59, "principal_refractive_indices": [1.584, 1.585, 1.594], "birefringence": 0.01, "reflectance_below_the_gap": 0.052, "electronic_polarisability_Å3_per_formula_unit": 10.0, "electronic_permittivity_tensor": [[2.52, 0, -0.01], [0, 2.51, 0], [-0.01, 0, 2.54]], "born_charges_e": [{"site": "K1", "mean": 1.17, "tensor": [[1.18, 0.03, 0.02], [0.02, 1.14, -0.01], [-0.01, 0, 1.19]]}, {"site": "K2", "mean": 1.2, "tensor": [[1.23, -0.03, 0], [-0.02, 1.19, 0.03], [-0.01, 0.03, 1.19]]}, {"site": "Si", "mean": 2.63, "tensor": [[2.56, -0.12, -0.02], [-0.08, 2.68, 0.07], [0.08, 0.08, 2.65]]}, {"site": "O1", "mean": -1.79, "tensor": [[-1.95, 0.3, -0.14], [0.25, -1.79, 0.2], [-0.19, 0.24, -1.63]]}, {"site": "O2", "mean": -1.78, "tensor": [[-1.48, -0.02, -0.03], [-0.05, -2.25, 0.16], [0, 0.22, -1.61]]}, {"site": "N1", "mean": -1.31, "tensor": [[-0.98, 0.03, 0.17], [0.01, -1.19, -0.1], [0.23, -0.1, -1.76]]}, {"site": "N2", "mean": -1.3, "tensor": [[-1.7, 0.11, 0.08], [0.15, -1.11, -0.04], [0.16, -0.03, -1.1]]}, {"site": "H1", "mean": 0.35, "tensor": [[0.3, -0.06, -0.1], [-0.14, 0.42, 0.18], [-0.19, 0.2, 0.32]]}, {"site": "H2", "mean": 0.24, "tensor": [[0.18, -0.03, -0.04], [0.03, 0.31, -0.04], [-0.06, -0.1, 0.22]]}, {"site": "H3", "mean": 0.28, "tensor": [[0.32, 0.12, -0.08], [0.09, 0.23, -0.07], [-0.1, -0.12, 0.29]]}, {"site": "H4", "mean": 0.31, "tensor": [[0.32, -0.09, 0.14], [-0.1, 0.36, -0.11], [0.1, -0.04, 0.25]]}]}, "ground_state": {"method": "r²SCAN", "program": "dft", "energy_above_hull_meV_per_atom": 0, "magnetic_order": "none"}, "run_times": {"this_property": ["HSE06 single point (44 atoms, 6 k-points): 28 s on 16 vCPUs (Intel Xeon).", "HSE06 DFPT permittivity and Born charges with their ground state (44 atoms, 6 k-points, further k-points of its own for the field's response): 2.7 min on 16 vCPUs (Intel Xeon).", "Together these used 50 vCPU-minutes."]}}